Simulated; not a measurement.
{"formula": "Cu2SiO3", "space_group": "Imm2", "property": "second-order optical susceptibility", "method": {"name": "r²SCAN perturbation theory to third order, for the electrons at low frequency with the ions held", "program": "The DFT code, with our own scripts for the figures over directions", "known_error": "In our tests on CdTe, ZnGeP₂, GaAs and ZnO, whose gaps in r²SCAN are under 1.5 eV, the largest entries were 1.2, 1.2, 1.35 and 3.2 times those measured with infrared light (ZnO's by Zu et al., arXiv:2304.14532), and a smaller entry was far rougher."}, "notes": ["The response has local fields but no excitons, and keeps r²SCAN's own gap, which is about 0.9 eV on its k-mesh, though a mesh can miss the band edges.", "d is half of χ⁽²⁾, in Voigt's notation with x, y and z along a, b and c. Symmetry, and Kleinman's at low frequency, gives the entries that aren't listed, and all change sign in the inverted crystal.", "A powder's d is Kurtz and Perry's root mean square over orientations, which ignores phase matching. The largest d is a size, without its sign.", "Copper's filled 3d levels lie too high in r²SCAN, which often makes the gap far too narrow, so the electrons' response may be several times too large.", "The remaining notes are on the crystal's structure and ground state.", "r²SCAN binds monovalent Cu in oxides too weakly against divalent Cu and the metal, by about 0.1 eV for each Cu atom in our test against measurement. So it makes Cu₂O unstable against CuO and Cu, though the real one is stable.", "r²SCAN puts Cu's and Ag's filled d levels too high, so such a compound's gap is typically 0.8 to 1.5 eV too narrow, and can close."], "caution": "Some of these results are doubtful; see the notes after them.", "structure": {"cell": {"a": 2.834, "b": 10.689, "c": 4.382}, "sites": [["Cu", "4d", 0, 0.278, 0], ["Si", "2a", 0, 0, 0.0418], ["O", "2b", 0, 0.5, 0.341], ["O", "4d", 0, 0.1264, 0.2458]], "relaxed_in": "r²SCAN", "starting_structure": "a guess, made by putting other elements into a known structure and scaling its cell"}, "values": {"powder_d_pm_per_V": 7.03, "largest_d_with_pump_and_harmonic_polarised_alike_pm_per_V": 11.0, "light_polarised_for_that_d": "at θ = 57° from z and φ = 0° from x", "d_pm_per_V": {"d31": 10.0, "d32": 3.9, "d33": -3.33}, "refractive_indices_for_light_polarised": {"along a": 2.198, "along b": 2.041, "along c": 2.219}, "miller_ratio_pm_per_V": 0.146}, "ground_state": {"method": "r²SCAN", "program": "dft", "energy_above_hull_meV_per_atom": 231, "magnetic_order": "none"}, "notes_on_the_results": {"notes": ["Miller's ratio is the powder's d over the cube of the mean linear susceptibility. The run bounds its own numerical error at 0.01 pm/V in an entry of d.", "A vibration at Γ is imaginary, at 117i cm⁻¹, so in r²SCAN the crystal would distort, unless zero-point motion or heat holds it. The values are for the structure as it stands.", "The remaining notes are on the crystal's structure and ground state.", "The crystal's relaxation moved far from the starting structure."]}, "run_times": {"this_property": ["r²SCAN DFPT Raman tensors and χ⁽²⁾ with their ground state (6 atoms, 8×8×8 k-mesh, 12×12×12 k-mesh for the density and further k-points of its own for the field's response): 54 s on 16 vCPUs (AMD EPYC)."]}}